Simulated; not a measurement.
{"formula": "Rb2TcI2Br4", "space_group": "C2/m", "property": "effective masses", "method": {"name": "r²SCAN+rVV10 without spin–orbit coupling or phonons, as the bare bands' conductivity masses, averaged over each edge's carriers at 300 K", "program": "The DFT code and BoltzTraP2 26.3.1"}, "notes": ["A carrier's mass is the harmonic mean over directions.", "The distance to the next band is the least at one k-point, among the states within 0.1 eV of the edge.", "Spin–orbit coupling on its heavy atoms can change the masses markedly.", "The moments are held in their order, which a real crystal may have lost at 300 K. Another order, even of nearly the same energy, can halve or double a heavy mass.", "The remaining notes are on the crystal's structure and ground state.", "Without a U, the gap in r²SCAN+rVV10 of a compound with moments on an open d shell can be several times too narrow.", "With spin–orbit coupling a gap in r²SCAN+rVV10 is usually too narrow, so it needn't be nearer the real one than the gap without.", "r²SCAN+rVV10 can choose the wrong magnetic order, or give one to a crystal that really has none."], "caution": "Some of these results are doubtful; see the notes after them.", "structure": {"cell": {"a": 13.174, "b": 7.555, "c": 7.584, "beta": 124.99}, "sites": [["Rb", "4i", 0.2501, 0, 0.7644], ["Tc", "2a", 0, 0, 0], ["I", "4i", 0.2532, 0, 0.2779], ["Br", "8j", 0.0115, 0.2358, 0.7768]], "relaxed_in": "r²SCAN+rVV10", "starting_structure": "a calculated one from the Alexandria database"}, "values": {"electron_mass_mₑ": 3.7, "electron_masses_by_direction_mₑ": {"along b": 2.7, "along c": 2.8, "normal to the bc plane": 13}, "electron_density_of_states_mass_mₑ": 4.5, "effective_density_of_conduction_states_at_300_K_per_cm3": 2.4e+20, "distance_to_the_next_conduction_band_of_its_spin_eV": 0.0, "hole_mass_mₑ": 1.3, "hole_masses_by_direction_mₑ": {"normal to the bc plane": 0.73, "along c": 1.9, "along b": 2.0}, "hole_density_of_states_mass_mₑ": 3.3, "effective_density_of_valence_states_at_300_K_per_cm3": 1.5e+20, "distance_to_the_next_valence_band_of_its_spin_eV": 0.0}, "ground_state": {"method": "r²SCAN+rVV10", "program": "dft", "energy_above_hull_meV_per_atom": 9, "magnetic_order": "antiferromagnetic"}, "notes_on_the_results": {"notes": ["The magnetic cell is twice as large as the crystal's primitive cell. That folds the bands, so the next band can be the same one, brought from another wavevector."], "on_the_method": {"known_error": "We have no test on magnets or on bands as narrow as its electrons', whose masses depend strongly on the functional, and whose real carriers often hop as small polarons."}}, "run_times": {"this_property": ["r²SCAN+rVV10 single point with band energies, 7 runs (18 atoms, 64 k-points, spin-polarised): from 19 s (bands at 33 k-points) to 1.7 min (bands at 257 k-points) on 16 vCPUs, summing to 7.3 min.", "BoltzTraP2, band interpolation and Boltzmann transport (18 atoms, 22 bands, 508 irreducible k-points): 16 s on 4 vCPUs (AMD EPYC).", "Together these used 2.0 vCPU-hours."]}}